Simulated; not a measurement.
{"material": "Al0.67Sc0.33N with B on 8.33% of the cation sites, stress-free", "wanted": "its permittivity, stiffness and piezoelectric constants", "series": ["Wurtzites with 4 B on cation sites, in a cell of 48 formula units, stress-free: the host changes", "Al0.67Sc0.33N with n B on cation sites, in a cell of 48 formula units, stress-free: the number n changes", "Al0.67Sc0.33N with 4 X on cation sites, in a cell of 48 formula units, stress-free: the element X changes"], "method": "Plane-wave PAW DFT in our DFT code, at 0 K, in a neutral periodic cell of 48 formula units, Al28Sc16B4N48, with a smooth cutoff centred at 570 eV (510 in HSE06). Structures were searched with the learned potential PET-MAD, and relaxed on the forces of r²SCAN+rVV10. The cations are in one fixed quasi-random arrangement. The cell's a and c are relaxed, and it keeps its hexagonal shape. Values in r²SCAN, PBEsol, LDA and HSE06 are each relaxed again in that functional, on its own lattice. Gaps are between the last filled and the first empty level on four k-points that include Γ, after a search for lower electronic states. Optical permittivities and Born charges are by perturbation theory, on k-points that our DFT code refines. The ions' harmonic response, the stiffness and the Berry phases are by finite differences on the k-point (¼, ¼, ¼), and in HSE06 on those four points.", "definitions": "Permittivities are relative and at fixed strain, stiffnesses are at fixed field, and piezoelectric constants are the proper ones. All are those of one domain, with no part from moving walls, hopping defects or a change of phase. Axis 3 is c, from a cation to the anion that it bonds along c, and the tensors are averaged about it. d33f = e33/C33 and e31f = e31 − e33·C13/C33 are a clamped film's, kt² = e33²/(e33² + ε₀·ε33·C33), and the sound speed is the longitudinal one at open circuit. The effective polar frequency is that at which one vibration with all the Born charges' strength would give the ions' part of the permittivity. The shifts are means along axis 3, for a field or a strain along it, and linearity is tested only there. Coordinations are Hoppe's effective ones.", "known_errors": ["Mean errors of r²SCAN+rVV10 against measurements at room temperature, with marks that were set beforehand: undoped wurtzites' stiffness, 5% on 15 values (mark 10%); undoped wurtzites' piezoelectric constants, 17% on 6 values (mark 20%); undoped wurtzites' static permittivity, 8% on 5 values (mark 15%); AlScN's stiffness, 5% on 14 values (mark 10%) and 8% on 6 changes with doping (mark 50%); AlScN's piezoelectric constants e, 10% on 11 values (mark 20%) and 22% on 2 changes with doping (mark 50%); AlScN's piezoelectric constants d, 13% on 7 values (mark 30%); d33 in wurtzite alloys other than AlScN, 57% on 4 values (mark 30%), which misses; their gain in d33, 37% on 6 changes with doping (mark 50%); AlN alloys' coupling, 36% on 7 values (mark 30%) and 65% on 2 changes with doping (mark 50%), which misses; AlN alloys' sound speed, 6% on 5 values (mark 7%) and 20% on 3 changes with doping (mark 50%); AlN alloys' static permittivity, 19% on 8 values (mark 20%); wurtzites' optical permittivity, 12% on 11 values (mark 10%) and 37% on 5 changes with doping (mark 50%), which misses.", "For AlN and its alloys alone, the sizes were off by these amounts: static permittivity −35 to +15% (9 values); constants e −13 to +24% (14 values); constants d −22 to +28% (9 values); coupling −4 to +94% (7 values); stiffness −16 to +14% (19 values); optical permittivity −6 to −3% (3 values).", "Most alloys' measured values are films' or resonators', and laboratories differ by up to about half, so that error may not all be the method's. Strained films, GaN's piezoelectric constants and hosts other than AlN, GaN and ZnO weren't checked against measurements.", "Against denser k-meshes, in three alloys, the semilocal permittivities, stiffnesses and e33 moved by 0.2% at most, and the shears' e by under 2%.", "In 8 polar cells VASP, along our DFT code's patterns of shifts, differed on average by 12.6% in the ions' part of ε33, 1.2% in e33 and 0.3% in C33.", "In 12 nitride alloys, the standard deviation between two or three quasi-random arrangements was 0 to 8% in e33, 1 to 12% in d33f and 0 to 5% in ε33."], "phases": {"wurtzite": {"static_permittivity_33": {"r²SCAN+rVV10": 16.86, "r²SCAN": 16.48, "PBEsol": 18.36, "LDA": 18.36, "HSE06": 16.04}, "static_permittivity_11": {"r²SCAN+rVV10": 10.11, "r²SCAN": 10.13, "PBEsol": 10.72, "LDA": 10.55, "HSE06": 9.82}, "optical_permittivity_33": {"r²SCAN+rVV10": 5.35, "r²SCAN": 5.32, "PBEsol": 5.9, "LDA": 5.86, "HSE06": 5.05}, "optical_permittivity_11": {"r²SCAN+rVV10": 5.12, "r²SCAN": 5.09, "PBEsol": 5.59, "LDA": 5.56, "HSE06": 4.84}, "e33_C_per_m2": {"r²SCAN+rVV10": 2.15, "r²SCAN": 2.04, "PBEsol": 2.34, "LDA": 2.56, "HSE06": 2.17}, "e31_C_per_m2": {"r²SCAN+rVV10": -0.8, "r²SCAN": -0.75, "PBEsol": -0.85, "LDA": -0.91, "HSE06": -0.76}, "e15_C_per_m2": {"r²SCAN+rVV10": -0.26, "r²SCAN": -0.24, "PBEsol": -0.25, "LDA": -0.26, "HSE06": -0.24}, "d33_pm_per_V": {"r²SCAN+rVV10": 20.3, "r²SCAN": 18.7, "PBEsol": 27.7, "LDA": 30.1, "HSE06": 20.6}, "d31_pm_per_V": {"r²SCAN+rVV10": -7.3, "r²SCAN": -6.7, "PBEsol": -9.8, "LDA": -10.6, "HSE06": -7.3}, "d15_pm_per_V": {"r²SCAN+rVV10": -2.6, "r²SCAN": -2.5, "PBEsol": -2.7, "LDA": -2.6, "HSE06": -2.4}, "d33f_pm_per_V": {"r²SCAN+rVV10": 10.96, "r²SCAN": 10.37, "PBEsol": 13.7, "LDA": 14.46, "HSE06": 11.23}, "e31f_C_per_m2": {"r²SCAN+rVV10": -2.17, "r²SCAN": -2.01, "PBEsol": -2.53, "LDA": -2.8, "HSE06": -2.16}, "thickness_coupling_kt2_percent": {"r²SCAN+rVV10": 13.6, "r²SCAN": 12.7, "PBEsol": 16.5, "LDA": 18.6, "HSE06": 14.6}, "C33_GPa": {"r²SCAN+rVV10": 196, "r²SCAN": 197, "PBEsol": 171, "LDA": 177, "HSE06": 193}, "C11_GPa": {"r²SCAN+rVV10": 303, "r²SCAN": 302, "PBEsol": 286, "LDA": 299, "HSE06": 305}, "C12_GPa": {"r²SCAN+rVV10": 153, "r²SCAN": 149, "PBEsol": 149, "LDA": 158, "HSE06": 151}, "C13_GPa": {"r²SCAN+rVV10": 125, "r²SCAN": 122, "PBEsol": 122, "LDA": 131, "HSE06": 124}, "C44_GPa": {"r²SCAN+rVV10": 98, "r²SCAN": 98, "PBEsol": 93, "LDA": 98, "HSE06": 101}, "sound_speed_along_c_km_per_s": {"r²SCAN+rVV10": 8.19, "r²SCAN": 8.19, "PBEsol": 7.78, "LDA": 7.92, "HSE06": 8.18}, "gap_eV": {"r²SCAN+rVV10": 2.78, "r²SCAN": 2.79, "PBEsol": 2.35, "LDA": 2.32, "HSE06": 3.64}, "lattice_constants_A": {"r²SCAN+rVV10": [3.245, 4.92], "r²SCAN": [3.247, 4.942], "PBEsol": [3.252, 4.894], "LDA": [3.229, 4.837], "HSE06": [3.246, 4.923]}, "what_explains_them_in_r²SCAN+rVV10": {"c_over_a": 1.516, "mean_u": 0.4027, "least_and_most_buckling_of_a_column_A": [-0.09, 0.8], "volume_per_cation_site_A3": 22.43, "density_g_per_cm3": 3.378, "by_element": {"Al": {"coordination": 4.0, "bond_A": 1.901, "bader_charge_e": 2.49, "born_charge_11_33_e": [2.64, 2.76], "shift_against_N_pm_per_MV_per_cm": 0.34, "shift_against_N_pm_per_percent_of_strain": 1.04}, "Sc": {"coordination": 4.1, "bond_A": 2.088, "bader_charge_e": 1.89, "born_charge_11_33_e": [3.11, 3.37], "shift_against_N_pm_per_MV_per_cm": 0.75, "shift_against_N_pm_per_percent_of_strain": 1.68}, "B": {"coordination": 2.9, "bond_A": 1.508, "bader_charge_e": 2.25, "born_charge_11_33_e": [2.38, 2.46], "shift_against_N_pm_per_MV_per_cm": 0.29, "shift_against_N_pm_per_percent_of_strain": 0.25}, "N": {"coordination": 3.1, "bond_A": 1.843, "bader_charge_e": -2.27, "born_charge_11_33_e": [-2.78, -2.94]}}, "largest_shear_stress_that_the_held_shape_leaves_GPa": 2.3, "effective_polar_frequency_11_33_per_cm": [605, 420], "ions'_part_of_the_permittivity_33": {"linear": 11.51, "between fields of ±1 MV/cm": 11.51}, "with_the_ions_clamped": {"e33_C_per_m2": -0.44, "C33_GPa": 374}, "ions'_part_of_e33_C_per_m2": {"linear": 2.59, "between strains of ±0.5%": 2.6}}}}, "changes": {"from": "AlN with Sc on 33.3% of the cation sites, stress-free", "the wurtzite phase's static permittivity along c": {"r²SCAN+rVV10": 3.93, "r²SCAN": 3.59, "PBEsol": 4.45, "LDA": 4.6, "HSE06": 3.26, "methods_agree_on_the_sign": "yes"}, "the wurtzite phase's e33, in C/m²": {"r²SCAN+rVV10": -0.37, "r²SCAN": -0.37, "PBEsol": -0.35, "LDA": -0.29, "HSE06": -0.36, "methods_agree_on_the_sign": "yes"}, "the wurtzite phase's d33 with its plane clamped, in pm/V": {"r²SCAN+rVV10": -1.1, "r²SCAN": -0.95, "PBEsol": -0.82, "LDA": -0.83, "HSE06": -0.94, "methods_agree_on_the_sign": "yes"}, "the wurtzite phase's thickness coupling kt², in %": {"r²SCAN+rVV10": -7.4, "r²SCAN": -6.6, "PBEsol": -7.5, "LDA": -7.8, "HSE06": -6.8, "methods_agree_on_the_sign": "yes"}, "the wurtzite phase's C33, in GPa": {"r²SCAN+rVV10": -13, "r²SCAN": -16, "PBEsol": -14, "LDA": -10, "HSE06": -15, "methods_agree_on_the_sign": "yes"}}, "r²SCAN+rVV10_structure_of_the_wurtzite_phase": {"cell_A": [[9.735, 0.0, 0.0], [0.0, 11.241, 0.0], [0.0, 0.0, 9.84]], "fractional_positions": {"Al": "0.0055 0.0071 0.0019; 0.1699 0.2461 0.0127; 0.9993 0.1622 0.2563; 0.9976 0.0109 0.5106; 0.1522 0.2594 0.4949; 0.9944 0.1869 0.7543; 0.1702 0.9348 0.2579; 0.9923 0.4959 0.5018; 0.0080 0.6726 0.7391; 0.1644 0.9242 0.7523; 0.3371 0.1727 0.2661; 0.5075 0.4081 0.2613; 0.5133 0.2495 0.5062; 0.3365 0.5004 0.0196; 0.5019 0.7444 0.9983; 0.5167 0.9203 0.2637; 0.5149 0.7448 0.5150; 0.5102 0.9080 0.7495; 0.8391 0.2414 0.9974; 0.6758 0.1608 0.2601; 0.6796 0.9965 0.5078; 0.8309 0.2550 0.5061; 0.6732 0.1615 0.7524; 0.8504 0.9159 0.2638; 0.6854 0.4949 0.5124; 0.8293 0.7494 0.5081; 0.6802 0.6519 0.7611; 0.8454 0.9185 0.7521", "Sc": "0.1493 0.4231 0.2224; 0.0044 0.4847 0.9281; 0.1580 0.7532 0.0216; 0.1541 0.7578 0.4662; 0.3420 0.0014 0.9989; 0.5105 0.2599 0.0008; 0.3435 0.0012 0.4934; 0.3230 0.1775 0.7356; 0.5024 0.4217 0.7419; 0.3496 0.6770 0.2495; 0.3301 0.4902 0.4743; 0.3194 0.6624 0.7388; 0.6782 0.9927 0.0012; 0.8250 0.4185 0.2315; 0.8410 0.7387 0.9994; 0.6752 0.6656 0.2490", "B": "0.1618 0.4223 0.6941; 0.9495 0.6511 0.2768; 0.7897 0.3863 0.7742; 0.6125 0.5206 0.0203", "N": "0.0029 0.0032 0.1963; 0.1670 0.2313 0.2052; 0.9910 0.1706 0.4503; 0.1427 0.4147 0.4349; 0.0026 0.0173 0.7010; 0.1417 0.2857 0.6894; 0.0070 0.1707 0.9456; 0.1797 0.4105 0.0002; 0.9739 0.5411 0.2005; 0.1797 0.7728 0.2306; 0.9723 0.6551 0.4304; 0.1549 0.9403 0.4469; 0.0402 0.5063 0.6954; 0.1540 0.7676 0.6876; 0.0063 0.6632 0.9251; 0.1618 0.9259 0.9455; 0.3493 0.0075 0.2257; 0.5082 0.2452 0.2147; 0.3329 0.1894 0.4651; 0.5272 0.4111 0.4563; 0.3408 0.9906 0.7076; 0.5159 0.2450 0.7011; 0.3306 0.1780 0.9454; 0.5064 0.4442 0.9549; 0.3475 0.4920 0.2227; 0.5196 0.7692 0.1883; 0.3478 0.6738 0.4665; 0.5262 0.9052 0.4558; 0.3036 0.4735 0.6897; 0.5187 0.7385 0.7065; 0.3366 0.6616 0.9685; 0.5089 0.8996 0.9381; 0.6819 0.9975 0.2144; 0.8377 0.2373 0.1899; 0.6729 0.1616 0.4542; 0.8341 0.4130 0.4447; 0.6765 0.9967 0.7025; 0.8229 0.2646 0.7005; 0.6791 0.1647 0.9418; 0.8238 0.3912 0.9165; 0.6426 0.4956 0.1660; 0.8632 0.7510 0.2145; 0.6715 0.6583 0.4611; 0.8434 0.9150 0.4583; 0.7048 0.4867 0.7044; 0.8356 0.7479 0.7028; 0.6549 0.6393 0.9595; 0.8562 0.9157 0.9423"}}, "run_times": ["one phase's search with PET-MAD, and its r²SCAN+rVV10 relaxations in our DFT code, 2 runs (96 atoms): 232 to 321 s each on 8 vCPUs (AMD EPYC).", "r²SCAN+rVV10 relaxations and responses to fields and strains, for 1 phase, in our DFT code (96 atoms): 1,961 s on 16 vCPUs (Intel Xeon).", "the phases relaxed again in r²SCAN, in our DFT code, with steps from PET-MAD (96 atoms): 45 s on 8 vCPUs (AMD EPYC).", "r²SCAN relaxations and responses to fields and strains, for 1 phase, in our DFT code (96 atoms): 620 s on 16 vCPUs (AMD EPYC).", "the phases relaxed again in PBEsol, in our DFT code, with steps from PET-MAD (96 atoms): 36 s on 8 vCPUs (AMD EPYC).", "PBEsol relaxations and responses to fields and strains, for 1 phase, in our DFT code (96 atoms): 315 s on 16 vCPUs (AMD EPYC).", "the phases relaxed again in LDA, in our DFT code, with steps from PET-MAD (96 atoms): 59 s on 8 vCPUs (AMD EPYC).", "LDA relaxations and responses to fields and strains, for 1 phase, in our DFT code (96 atoms): 316 s on 16 vCPUs (AMD EPYC).", "HSE06 relaxations and responses to fields and strains, for 1 phase, in our DFT code (96 atoms): 139 s on one H200."]}